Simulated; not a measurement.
{"formula": "CaSO4", "space_group": "Pnma", "property": "refractive index and optical absorption", "method": {"name": "r²SCAN by independent particles, moved to HSE06's gap, without excitons, local fields, phonons or spin–orbit coupling", "program": "dft", "known_error": "In our tests on 54 crystals with direct gaps over 1.2 eV, it missed the refractive index measured below the gap by 3% on average, while Abbe numbers were about a quarter too high, and absorption near the edge was often only half the measured."}, "notes": ["The onsets share the error of HSE06's gap. In our tests on 19 crystals other than halides to which it gave over 6 eV, HSE06 missed the measured gap, mostly an edge of absorption, by 0.65 eV on average, and was usually too narrow.", "The remaining notes are on the crystal's structure and ground state.", "The gap in r²SCAN is typically 20 to 30% too narrow, by our tests."], "structure": {"cell": {"a": 7.811, "b": 5.3, "c": 6.826}, "sites": [["Ca", "4c", 0.1924, 0.25, 0.1786], ["S", "4c", 0.0529, 0.25, 0.6772], ["O", "4c", 0.1991, 0.25, 0.54], ["O", "4c", 0.3884, 0.25, 0.9251], ["O", "8d", 0.0637, 0.0208, 0.8029]], "relaxed_in": "r²SCAN", "starting_structure": "a calculated one from the Materials Project"}, "values": {"refractive_index_at_long_wavelengths": 1.67, "electronic_permittivity": 2.78, "refractive_index_at_589_nm": 1.68, "refractive_index_at_589_nm_by_polarisation": {"along a": 1.69, "along b": 1.67, "along c": 1.67}, "birefringence_at_long_wavelengths": 0.023, "birefringence_at_589_nm": 0.024, "abbe_number": 79, "onset_of_direct_absorption_at_1_per_μm_eV": 8.33, "onset_above_band_gap_eV": 0.19, "onset_of_direct_absorption_at_10_per_μm_eV": 8.73, "direct_absorption_at_589_nm_per_μm": 0, "efficiency_of_an_ideal_solar_cell_0.5_μm_thick_by_direct_absorption_percent": 0.0}, "measured": ["Measured on CaSO4 (anhydrite, Cmcm): electronic permittivity 2.5 (polycrystal, optical frequencies).", "Measured on CaSO4 (anhydrite, Cmcm): electronic permittivity 2.5 (polycrystal, at optical frequencies).", "Measured on CaSO4 (orthorhombic, Cmcm): refractive index 1.569 (single value listed).", "Measured on CaSO4 (γ (soluble anhydrite), hexagonal, P6222): refractive index 1.505 (at 589 nm, in the basal plane, may retain under 0.05 H2O).", "Measured on CaSO4 (γ, P6222): refractive index 1.548 (at 589 nm, along c).", "Measured on CaSO4 (anhydrite): refractive index 1.576 (at 589 nm, anisotropic crystal).", "Measured on CaSO4 (γ, P6222): refractive index 1.505 (at 589 nm, in the basal plane).", "Measured on CaSO4 (Cmcm): refractive index 1.57 (anhydrous).", "Measured on CaSO4 (γ (soluble anhydrite), hexagonal, P6222): refractive index 1.548 (at 589 nm, along c, may retain under 0.05 H2O).", "Measured on CaSO4 (anhydrite, Cmcm): size of the birefringence 0.044 (at 589 nm, gamma minus alpha).", "Measured on CaSO4 (anhydrite, Cmcm): size of the birefringence 0.045 (at 589 nm)."], "ground_state": {"method": "r²SCAN", "program": "dft", "energy_above_hull_meV_per_atom": 44, "magnetic_order": "none"}, "notes_on_the_results": {"notes": ["Every transition is moved up by 1.17 eV, which makes the least direct gap 8.16 eV, as in HSE06. The band gap in HSE06 is 8.14 eV, and without phonons nothing is absorbed between the two.", "The transition across r²SCAN's least direct gap, at Γ, is forbidden or nearly so: its Kane energy 2|p|²/m is under 0.01 eV. The first transition at that point whose mean Kane energy is 1 eV or more lies 0.54 eV higher.", "Some polarisation reaches 1 per μm at 8.25 eV, and at 8.64 eV all of them do, a spread of 0.40 eV. By axis, it is first reached at 8.64 eV along a, 8.25 eV along b and 8.64 eV along c.", "Up to 15 eV, the mean ε₂, smoothed, has peaks of 2.5 at 9.3 eV and 5.4 at 12.0 eV.", "The remaining notes are on the crystal's structure and ground state.", "The crystal lies 44 meV per atom above another structure of this formula, a measured one (COD 9017811) in space group Cmcm."]}, "run_times": {"this_property": ["HSE06 single point with band energies (24 atoms, 24 k-points, bands at 7 k-points): 26 s on 16 vCPUs (AMD EPYC).", "r²SCAN single point with independent-particle optics, 2 runs (24 atoms, 60 k-points): 23 s (1 k-point for the optics, 70 empty bands) and 6.3 min (93 empty bands) on 4 vCPUs (AMD EPYC).", "Together these used 34 vCPU-minutes."]}}